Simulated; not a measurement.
{"formula": "BaLaCoO4", "space_group": "P2_12_12_1", "property": "Bader charges", "method": {"name": "r²SCAN+U (U = 2.3 eV on Co), with Bader's analysis of the density", "program": "our DFT code", "known_error": "In our tests on over 100 crystals, our DFT code's and VASP's mean charges of an element differed by 0.01 e in the median, and by about 0.3 e at most, in perchlorates, where our DFT code's match a calculation with all the electrons."}, "notes": ["A Bader charge is not an oxidation state: in a salt it's usually smaller, and in an alloy it also counts how the atoms share the space.", "Our own script averages the atoms' charges, and gives any maximum of the density on a bond between two like atoms of a non-metal or metalloid to those atoms.", "The remaining notes are on the crystal's structure and ground state.", "In our tests on oxides, the gap in r²SCAN with a U missed measured ones by 0.5 eV on average, and was about as often too wide as too narrow.", "r²SCAN+U can choose the wrong magnetic order, or give one to a crystal that really has none."], "structure": {"cell": {"a": 5.89, "b": 7.097, "c": 10.14}, "sites": [["Ba", "4a", 0.0038, 0.0834, 0.4219], ["La", "4a", 0.0106, 0.2476, 0.7991], ["Co", "4a", 0.0083, 0.5441, 0.4169], ["O", "4a", 0.0059, 0.9032, 0.9244], ["O", "4a", 0.1777, 0.7482, 0.4735], ["O", "4a", 0.2406, 0.451, 0.3029], ["O", "4a", 0.2399, 0.9783, 0.1824]], "relaxed_in": "r²SCAN+U (U = 2.3 eV on Co)", "starting_structure": "a guess, made by putting other elements into another crystal's structure, and relaxing or resizing it with learned potentials"}, "values": {"mean_charges_e": {"Ba": 1.56, "La": 2.14, "Co": 1.55, "O": -1.31}, "mean_basin_volumes_Å3": {"Ba": 23.3, "La": 17.6, "Co": 9.3, "O": 14.0}}, "ground_state": {"method": "r²SCAN+U", "program": "our DFT code", "energy_above_hull_meV_per_atom": 0, "magnetic_order": "antiferromagnetic"}, "run_times": {"this_property": ["Our DFT code, r²SCAN+U single point with Bader charges (28 atoms, 90 k-points, spin-polarised): 1.9 min on 16 vCPUs (Intel Xeon)."]}}